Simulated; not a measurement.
{"material": "A free film of tetragonal (P4₂/nmc) Hf0.5Zr0.5O2 with (001) faces, 6 layers of cations thick, at its crystal's own lattice, with 1 × (3 O replaced by 2 N) on each face of the cell", "series": ["A free film of tetragonal (P4₂/nmc) Hf0.5Zr0.5O2 with (001) faces, 6 layers of cations thick, at its crystal's own lattice, with both faces ended alike. What changes is the ending.", "A free film of a compound in the phase tetragonal (P4₂/nmc) with (001) faces, 6 layers of cations thick, at its crystal's own lattice, with 1 × (3 O replaced by 2 N) on each face of the cell. What changes is the compound.", "A free film of Hf0.5Zr0.5O2 with faces that come from the fluorite cube's {100}, 6 layers of cations thick, at its crystal's own lattice, with 1 × (3 O replaced by 2 N) on each face of the cell. What changes is the phase and its face."], "method": "Plane-wave PAW DFT in VASP 6.6.1, with static nuclei and a 600 eV cutoff, on a neutral periodic film of Zr6Hf6O18N4 with 14 Å of vacuum and a dipole correction. It was cut from the crystal's r²SCAN+rVV10 structure (indexed on a cell of 3.580, 3.580 and 5.181 Å at 90.0°, 90.0° and 90.0°), with a face of 5.063 × 5.063 Å at 90.0°. Hf and Zr fill alternate planes, which cross the film. Energies are on a 2×2 k-mesh that is shifted off Γ. Levels are on a 2×2 one with Γ, which can miss a band's edge, and so are HSE06's energies, as differences from r²SCAN+rVV10's. One-shot HSE06 is HSE06's energy and levels on r²SCAN+rVV10's orbitals, without self-consistency. There is no vibrational energy, substrate or electrode. The learned potential PET-MAD, with an electrostatic term of ours, relaxed 565 arrangements of a face on 1 cut of the crystal, with the inside held, and then 32 whole films. It also relaxed 2 starts made from the forms that like films take at another thickness or strain, in a smaller cell or in a like compound, or from its own with Hf and Zr exchanged. With steps from PET-MAD, r²SCAN+rVV10 relaxed 8 structures, and this is the lowest. The others ended +0.00, +0.03, +0.04, +0.05, +0.08, +1.50 and +1.90 eV from it. One that only DFT keeps may have little or no barrier against leaving its phase. No larger cell was searched, and no other phase unless this film or a like one fell into it. Every atom was free, with no symmetry. The other functionals' values are single points on that structure and on its crystal's. By our own marks, a film keeps its phase if at most a twentieth of its middle layers' bonds break, as few are new, and as vectors they lie within 0.3 Å of the crystal's on average, and keep 40% of the differences between their lengths. A bond that moves by over 1.2 Å counts as broken.", "known_errors": ["We have no measured energy for this sort of ending.", "The crystals' ionisation energies in HSE06, one-shot or self-consistent, against 9 from photoemission on oxides and GaN: 7% off on average (our mark is 10%), and 3 are too large in size; the changes between them are 71% off (mark 50%), and 24 of 27 go the right way. This missed our marks.", "A search with twice the effort, from another seed, found a lower form, by over 0.02 J/m², in 3 of 34 films with an ending or moved ions that keep their phase. The largest gain was 0.09 J/m², or 8% of their mean surface energy.", "The records give the forms so found, but a film with no such start may have missed as much.", "In PBEsol, Quantum ESPRESSO's energies for each area differ from VASP's by 1.1% on average, in 82 of our bare films.", "On average over the 306 of our bare Hf0.5Zr0.5O2 films that had both, one-shot HSE06 differs from self-consistent HSE06 by 0.2% in the energy for each area, +0.05 eV (+0.6%) in the ionisation energy and +0.13 eV (+2.4%) in the gap."], "doubts": ["Some of these results are doubtful; see the notes after them."], "thickness_at_the_crystal's_density_nm": 1.55, "r²SCAN+rVV10_phase": "Of the 48 bonds that its middle has as cut, it has broken 6, and it has made 0 new. As vectors they lie 0.50 Å from the crystal's, and have 112% of the differences between their lengths. The coordination there is 6.9. So it has left its phase, as it was cut. Of the compound's crystals that we calculated, each turned and strained to fit, the nearest to its middle is polar orthorhombic (Pca2₁), with the atoms a root-mean-square 0.12 Å off, and the next is tetragonal (P4₂/nmc), at 0.39 Å.", "energies": {"about": "The film's energy over that of its crystal and the gases, for the area of its two faces, so it's their mean. The cell takes up 4 NH3 and gives off 6 H2O, as free molecules at 0 K.", "excess_energy_J_per_m2": {"r²SCAN+rVV10": 5.044, "r²SCAN": 4.708, "PBEsol": 4.314, "LDA": 4.869, "one-shot HSE06": 4.255, "HSE06": 4.255, "spread_as_percent_of_the_main_value": 16}, "the_compound's_usual_phase": "monoclinic (P2₁/c)", "the_film's_energy_over_that_phase's_crystal_and_the_gases_meV_per_cation": {"r²SCAN+rVV10": 1439.6, "r²SCAN": 1369.0, "PBEsol": 1257.1, "LDA": 1382.8, "one-shot HSE06": 1260.2, "HSE06": 1259.0}, "its_own_crystal's_part_of_that_meV_per_cation": {"r²SCAN+rVV10": 94.5, "r²SCAN": 113.7, "PBEsol": 106.7, "LDA": 84.5, "one-shot HSE06": 125.5, "HSE06": 124.3}, "coverage": "3.90 × (3 O replaced by 2 N) per nm²", "energy_of_the_change_from_the_bare_film_eV": {"for": "each (3 O replaced by 2 N)", "r²SCAN+rVV10": 5.347, "r²SCAN": 5.249, "PBEsol": 4.671, "LDA": 5.063, "one-shot HSE06": 4.732, "HSE06": 4.731, "methods_agree_on_the_sign": "yes"}}, "r²SCAN+rVV10_stress": {"about": "The film's stress beyond its crystal's, as the mean of its two faces. It's positive where a face would shrink, and x is along the cell's first axis.", "excess_stress_N_per_m": {"xx": -1.19, "yy": -1.07, "xy": 4.6}}, "levels_eV": {"the_top's_vacuum_over_the_bottom's": {"r²SCAN+rVV10": 0.0, "r²SCAN": 0.0, "PBEsol": 0.0, "LDA": 0.0, "HSE06": 0.0}, "about_the_edges": "Against the vacuum beside each face. The film's own edges are its last filled and first empty levels, wherever in the film they lie.", "the_film's_own_edges": {"r²SCAN+rVV10": {"top": {"ionisation_energy": 6.97, "electron_affinity": 3.61}, "bottom": {"ionisation_energy": 6.97, "electron_affinity": 3.61}, "gap": 3.36}, "one-shot HSE06": {"top": {"ionisation_energy": 7.58, "electron_affinity": 3.2}, "bottom": {"ionisation_energy": 7.57, "electron_affinity": 3.2}, "gap": 4.38}, "HSE06": {"top": {"ionisation_energy": 7.59, "electron_affinity": 3.27}, "bottom": {"ionisation_energy": 7.59, "electron_affinity": 3.27}, "gap": 4.32}}}, "r²SCAN+rVV10_structure": {"about": "Coordinations are Hoppe's effective ones, with their weighted bond lengths. An anion's charge is Bader's, with its hydrogens'. A face's anions are those down to 1.2 Å under its outer layer of cations.", "space_group_within_0.05_A": "Pc", "its_cut_leaves_two_like_faces": true, "the_crystal": {"coordination": 6.7, "bond_A": 2.15, "bader_charge_e": 2.68, "anions": ["8 O on 4 cations at 2.22 Å, -1.34 e"]}, "layers_of_cations_from_the_top": {"coordination": [4.9, 6.1, 6.9, 6.9, 6.1, 4.9], "bond_A": [2.078, 2.133, 2.14, 2.14, 2.133, 2.078], "bader_charge_e": [2.46, 2.57, 2.67, 2.67, 2.57, 2.46]}, "spacings_between_them_A": [2.468, 2.598, 2.62, 2.598, 2.468], "their_changes_from_the_crystal's_percent": [-4.7, 0.3, 1.2, 0.3, -4.7], "each_face's_anions_and_any_foreign_ones_inside": {"top": ["2 N on 4 cations at 2.18 Å, -1.72 e", "2 O on 2 cations at 2.02 Å, -1.29 e"], "bottom": ["2 N on 4 cations at 2.18 Å, -1.72 e", "2 O on 2 cations at 2.02 Å, -1.29 e"]}, "cell_A": [[5.063, 0.0, 0.0], [0.0, 5.063, 0.0], [0.0, 0.0, 29.1]], "fractional_positions": {"O": "0.2462 0.2498 0.7591; 0.7438 0.7502 0.7384; 0.2454 0.2442 0.6726; 0.6817 0.6811 0.6149; 0.2287 0.2806 0.5892; 0.2164 0.7805 0.5854; 0.7163 0.1886 0.5745; 0.8294 0.6848 0.5203; 0.3047 0.2894 0.5029; 0.3047 0.7894 0.4971; 0.8294 0.1848 0.4797; 0.7162 0.6886 0.4255; 0.2163 0.2805 0.4146; 0.2287 0.7806 0.4108; 0.6816 0.1811 0.3851; 0.2452 0.7442 0.3274; 0.7436 0.2503 0.2616; 0.2459 0.7498 0.2409", "Hf": "0.0144 0.0213 0.7193; 0.0192 0.5042 0.6367; 0.0342 0.0389 0.5386; 0.0342 0.5389 0.4614; 0.0191 0.0042 0.3633; 0.0142 0.5213 0.2807", "Zr": "0.4750 0.4757 0.7189; 0.4842 0.0282 0.6319; 0.4972 0.5383 0.5514; 0.4971 0.0383 0.4486; 0.4841 0.5282 0.3681; 0.4748 0.9757 0.2811", "N": "0.2337 0.7486 0.6809; 0.7498 0.2419 0.6782; 0.7497 0.7419 0.3218; 0.2335 0.2486 0.3191"}}, "notes_on_the_results": {"doubts": ["This film has left the phase that it was cut from, so its values are those of what it became, and its energy for each area isn't that phase's surface energy. ", "The bare film that its change counts from is only metastable, 0.13 J/m² over one that has left the phase, in r²SCAN+rVV10."]}, "run_times": ["a crystal's r²SCAN+rVV10 relaxation in VASP, with steps from PET-MAD, 6 runs (12 to 24 atoms): 246 to 776 s each on 16 vCPUs (AMD EPYC, Intel Xeon).", "a search of the faces with the learned potential PET-MAD, 5 runs (34 to 36 atoms): 110 to 476 s each on 16 vCPUs (AMD EPYC, Intel Xeon).", "a film's r²SCAN+rVV10 relaxation in VASP, with steps from PET-MAD, 12 runs (34 to 36 atoms): 310 to 2,198 s each on 16 vCPUs (AMD EPYC, Intel Xeon).", "relaxations with the learned potential PET-MAD, 4 runs (34 to 36 atoms): 28 to 50 s each on 8 vCPUs (AMD EPYC, Intel Xeon).", "a film's single points in VASP, in r²SCAN+rVV10, r²SCAN, PBEsol and the LDA, with Bader's charges by critic2, 2 runs (34 to 36 atoms): 443 to 591 s each on 16 vCPUs (AMD EPYC, Intel Xeon).", "a film's one-shot HSE06 single point in VASP, after one in r²SCAN+rVV10, 2 runs (34 to 36 atoms): 249 to 294 s each on 16 vCPUs (AMD EPYC, Intel Xeon).", "a film's HSE06 single point in VASP, after one in r²SCAN+rVV10, 2 runs (34 to 36 atoms): 1,664 to 2,548 s each on 32 vCPUs (AMD EPYC).", "a crystal's single points in VASP, in r²SCAN+rVV10, r²SCAN, PBEsol and the LDA, with Bader's charges by critic2 (12 atoms): 248 s on 8 vCPUs (AMD EPYC).", "a crystal's one-shot HSE06 single point in VASP, after one in r²SCAN+rVV10, 3 runs (12 atoms): 81 to 210 s each on 8 vCPUs (AMD EPYC, Intel Xeon).", "a crystal's HSE06 single point in VASP, after one in r²SCAN+rVV10 (12 atoms): 675 s on 16 vCPUs (Intel Xeon).", "a crystal's single points in VASP, in r²SCAN+rVV10, r²SCAN, PBEsol and the LDA, with Bader's charges by critic2, 2 runs (12 atoms): 173 to 322 s each on 16 vCPUs (AMD EPYC).", "a crystal's HSE06 single point in VASP, after one in r²SCAN+rVV10, 2 runs (12 atoms): 929 to 1,225 s each on 32 vCPUs (AMD EPYC).", "a molecule's r²SCAN+rVV10 relaxation in VASP, and its single points in the other functionals, 2 runs (3 to 4 atoms): 344 to 457 s each on 16 vCPUs (AMD EPYC, Intel Xeon)."]}